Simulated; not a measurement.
{"formula": "CuHgSeBr", "space_group": "Pmma", "property": "point defect", "of": {"defect": "Cu on Hg's site", "site": ["Hg", "2f", 0.25, 0.5, 0.7152]}, "method": {"name": "r²SCAN+rVV10 supercell at one k-point, searched from several starting structures in PBEsol, corrected for its size, and set against HSE06's band edges", "program": "VASP 6.6.1, with our DFT code for the band edges and the permittivity, and pydefect 0.10.1 for the correction"}, "notes": ["Charges from +1 to −3 were calculated, in a supercell of 48 atoms whose images lie 9.6 Å apart. There, at one mean-value k-point, away from Γ, VASP relaxed 19 defect structures with PBEsol, and then, with r²SCAN+rVV10, the best at each charge that the defect held. A relaxation stops, often at its first step in the second functional, once it is predicted to gain under 4 meV more in the first or 8 meV in the second, and that gain is counted. One that runs out of steps may have up to 50 meV left. The size correction (after Kumagai and Oba) uses a static permittivity of 9.1 to 13.5 by axis. Of two sites it is on the one that is lowest at a charge of −1, by 0.19 eV in PBEsol. Its other charges were started only there, and on another site its levels may differ.", "Where Cu has a partly filled d or f shell, its levels are less sure, since r²SCAN misplaces such a shell.", "The remaining notes are on the crystal's structure and ground state.", "r²SCAN binds monovalent Cu in halides too weakly against divalent Cu and the metal, by 0.3 to 0.5 eV for each Cu atom in our tests against measurement. So it makes the real CuCl, CuBr and CuI unstable, and halides with less Cu too stable.", "r²SCAN+rVV10 puts Cu's and Ag's filled d levels too high, so such a compound's gap is typically 0.6 to 1.1 eV too narrow, and can close."], "caution": "Some of these results are doubtful; see the notes after them.", "structure": {"cell": {"a": 9.883, "b": 4.264, "c": 9.631}, "sites": [["Cu", "4i", 0.1109, 0, 0.279], ["Hg", "2b", 0, 0.5, 0], ["Hg", "2f", 0.25, 0.5, 0.7152], ["Se", "4j", -0.004, 0.5, 0.7399], ["Br", "2e", 0.25, 0, 0.0486], ["Br", "2e", 0.25, 0, 0.4878]], "relaxed_in": "r²SCAN+rVV10", "starting_structure": "a measured one from the Crystallography Open Database"}, "values": {"host_band_gap_eV": 1.82, "stable_charges": [0, -1], "transition_levels": [{"charges": "0/-1", "above_valence_band_eV": 0.91, "below_conduction_band_eV": 0.91}], "formation_energy_with_fermi_level_at_valence_band_top_eV": {"+1": 1.24, "0": 0.29, "-1": 1.19, "-2": 3.31, "-3": 4.83}, "formation_energy_with_fermi_level_in_mid_gap_eV": 0.29, "growth_for_these_energies": {"chemical_potentials_from_elements_at_0_K_eV": {"Cu": -0.03, "Hg": -0.3}, "in_equilibrium_with": ["the phases into which the crystal would decompose, in its place", "solid Cu₃Br₄ from OQMD", "solid HgBr from the Materials Project", "solid Cu₃Se₂ from the Materials Project", "solid Hg₃Se₂Br₂ from the Materials Project"]}, "unpaired_electrons": {"0": 1, "-1": 0}}, "ground_state": {"method": "r²SCAN+rVV10", "program": "our DFT code", "energy_above_hull_meV_per_atom": 23, "magnetic_order": "none"}, "notes_on_the_results": {"notes": ["Aligned by the mean electrostatic potential, HSE06's valence-band top lies 0.74 eV below r²SCAN+rVV10's, and its conduction-band bottom 0.21 eV above r²SCAN+rVV10's, whose gap is 0.86 eV with the supercell's settings. These values leave out spin–orbit coupling, which hardly changes the ground state's gap. Unless it is said below, a deep level stays put while those edges move, so its depth changes by that edge's shift.", "At a charge of −1, it has 2 Se at 2.33 Å and 2 Br at 2.64 Å, where Hg had 2 Se at 2.52 Å and 2 Br at 3.06 Å, and lies 0.5 Å off the site. At a charge of 0, with one unpaired electron and 66% of the atoms' spin on five Cu and two Se, it has 2 Se at 2.35 Å and 2 Br at 2.53 to 2.58 Å, where Hg had 2 Se at 2.52 Å and 2 Br at 3.06 Å, and lies 0.7 Å off the site.", "At a charge of −3 it or the atoms near it can rearrange, but the best such structure that was found misses being stable by 0.01 eV where it comes nearest: it has 2 Se at 2.36 Å and 2 Br at 2.60 Å, where Hg had 2 Se at 2.52 Å and 2 Br at 3.06 Å, and lies 0.6 Å off the site, and 2 Hg atoms have moved 0.8 to 0.9 Å away from the defect's site.", "By these energies the crystal can't form from Br₂ at 1000 K and 1 bar (−1.08 eV for Br), so, of the growths that its competing phases allow, the one that needs the least of that gas is taken, whether or not it is the best. These energies put the crystal 23 meV per atom above its competing phases of other formulas, which is within the functional's error, so it is taken as level with them, which narrows the chemical potentials' range or fixes them.", "The following capture's numbers are only for information, and aren't settled, since its level may in truth be shallow. At a charge of 0 the defect can capture an electron from the conduction-band bottom, which frees 0.91 eV. The atoms then move, by 2.7 amu^½ Å in mass-weighted distance, and give 0.13 eV to phonons, so the emission peaks at 0.78 eV. Of that relaxation, 0.08 eV is the correction for the cell's size, mostly for the ions' polarisation beyond it. The motion and its forces are only those within the cell. They relax too little within the cell for the phonons' energy to be told from noise, but by a classical estimate the band is 0.19 eV wide at half its height at 300 K. As it came, that energy is 13 meV, for a Huang–Rhys factor of 10.1, which is only for information. The two states' parabolas cross 1.2 eV up, which is the classical barrier to capture without light. Any error in HSE06's gap passes into these energies.", "With the Fermi level less than 0.62 eV below the conduction-band bottom its energy is below zero, so it would form until it had pushed the Fermi level back.", "At a charge of +1, where it isn't stable, the last carriers may be the band's own, which only so small a cell holds near the defect. The depth of the level (0/−1) is nearly all the valence-band top's move to HSE06's and the size correction, so it may in truth be shallow. Only the nearest neighbours are listed, so longer bonds may be left out."], "on_the_method": {"known_error": "This sort of defect wasn't checked systematically, but donors' levels deeper than 0.1 eV were 0.4 eV from measured ones on average, and anion vacancies' 0.6 eV; formation energies were 0.5 eV off for Schottky and Frenkel pairs, nearly all in halides, and a like calculation of neutral oxygen vacancies was 0.8 eV off."}}, "run_times": {"this_property": ["Our DFT code, r²SCAN single point, 2 runs (16 atoms): 16 s (24 k-points) and 31 s (108 k-points) on 4 vCPUs (AMD EPYC).", "Our DFT code, r²SCAN single point with band energies (16 atoms, 72 k-points, bands at 81 k-points): 34 s on 16 vCPUs (AMD EPYC).", "Our DFT code, r²SCAN single point with band energies (16 atoms, 72 k-points, bands at 4 k-points): 26 s on 4 vCPUs (AMD EPYC).", "Our DFT code, HSE06 single point with band energies (16 atoms, 63 k-points, bands at 2 k-points): 2.1 min on 32 vCPUs (AMD EPYC).", "Our DFT code, r²SCAN single point with band energies (16 atoms, 63 k-points, bands at 4 k-points): 15 s on 4 vCPUs (AMD EPYC).", "Our DFT code, r²SCAN DFPT Γ-point phonons, permittivity and Born charges with their ground state (16 atoms, 72 k-points, further k-points of its own for the field's response): 3.1 min on 16 vCPUs (AMD EPYC).", "pydefect, finite-size charge corrections, 23 runs: 2 to 3 s each on 4 vCPUs (AMD EPYC), summing to 49 s.", "Its runs, timed or not, include those on the perfect crystal, and any on an element, but not those behind its hull of competing phases."]}}